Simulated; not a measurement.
{"formula": "WOF4", "space_group": "I4", "property": "point defect", "of": {"defect": "N on O's site"}, "method": {"name": "DD-RSH-CAM supercell at one k-point, with the atoms held where r²SCAN+rVV10 left them after a search in PBEsol, and corrected for its size", "program": "VASP 6.6.1, with our DFT code for the band gap and the permittivities, and pydefect 0.10.1 for the correction", "known_error": "Four deep acceptors' levels were 0.4 to 1.2 eV deeper than measured."}, "notes": ["Charges from +3 to −1 were calculated, in a supercell of 60 atoms whose images lie 9.8 Å apart. There, at one mean-value k-point, away from Γ, VASP relaxed 17 defect structures with PBEsol, and then, with r²SCAN+rVV10, the best at each charge that the defect held. A relaxation stops, often at its first step in the second functional, once it is predicted to gain under 4 meV more in the first or 8 meV in the second, and that gain is counted. One that runs out of steps may have up to 50 meV left. The size correction (after Kumagai and Oba) uses a static permittivity of 4.0 to 5.6 by axis.", "The remaining notes are on the crystal's structure and ground state.", "In a wide-gap oxide of Ti, V, Nb, Ta, Mo or W, the gap in r²SCAN+rVV10 is typically 0 to 15% below the measured edge of absorption, by our tests.", "With spin–orbit coupling a gap in r²SCAN+rVV10 is usually too narrow, so it needn't be nearer the real one than the gap without."], "caution": "Some of these results are doubtful; see the notes after them.", "values": {"host_band_gap_eV": 9.04, "stable_charges": [3, 2, 1, 0, -1], "further_charges_may_be_stable": true, "transition_levels": [{"charges": "+3/+2", "above_valence_band_eV": 3.44, "below_conduction_band_eV": 5.6}, {"charges": "+2/+1", "above_valence_band_eV": 3.98, "below_conduction_band_eV": 5.06}, {"charges": "+1/0", "above_valence_band_eV": 4.07, "below_conduction_band_eV": 4.97}, {"charges": "0/-1", "above_valence_band_eV": 5.33, "below_conduction_band_eV": 3.71}]}, "structure": {"cell": {"a": 6.317, "c": 3.955}, "sites": [["W", "2a", 0, 0, 0], ["O", "2a", 0, 0, 0.4346], ["F", "8c", 0.0857, 0.2746, 0.9186]], "relaxed_in": "r²SCAN+rVV10", "starting_structure": "a calculated one from the Materials Project"}, "ground_state": {"method": "r²SCAN+rVV10", "program": "our DFT code", "energy_above_hull_meV_per_atom": 0, "magnetic_order": "none"}, "notes_on_the_results": {"notes": ["VASP then ran DD-RSH-CAM on six of the defect's structures and on the perfect cell, with the atoms held. Those are the states that were stable in r²SCAN or might become so, and the hybrid hasn't tested any other charge. The valence-band top is the perfect cell's highest level, moved by r²SCAN's step from its k-point to the true top, and the gap of 9.0 eV is DD-RSH-CAM's by our DFT code. These values leave out spin–orbit coupling, which narrows the ground state's gap by 0.13 eV. DD-RSH-CAM's share of exact exchange falls from 100% at short range to 37% at long range, which is the inverse of the crystal's electronic permittivity, and is half way between at 0.3 Å. Where a band edge is made of d levels whose shell isn't full, DD-RSH-CAM's gap can be far too wide: by 1 to 3 eV in the monoxides from MnO to NiO (Liu et al., 2020, J. Phys.: Condens. Matter 32, 015502). In our tests it is 0.7 eV too wide in TiO₂, whose shell is empty, and in LiCoO₂, whose cobalt has no moment, it is 6.5 eV where HSE06 gives 4.2.", "As the Fermi level rises through the gap, the defect's charge goes from +3 to +2, then +1, then 0, then −1. (+3/+2) lies 3.44 eV above the valence-band top and 5.60 eV below the conduction-band bottom. (+2/+1) lies 3.98 eV above the valence-band top and 5.06 eV below the conduction-band bottom. (+1/0) lies 4.07 eV above the valence-band top and 4.97 eV below the conduction-band bottom. (0/−1) lies 5.33 eV above the valence-band top and 3.71 eV below the conduction-band bottom.", "Counting from the valence-band top, the study from r²SCAN+rVV10's energies, in HSE06's gap of 6.3 eV, has (+3/+1) at 1.75 eV; (+1/0) unsettled at 1.94 eV; (0/−1) at 3.73 eV. That puts (+3/+1) 4.53 eV and (0/−1) 2.55 eV below HSE06's conduction-band bottom. That study's energy at a charge of 0 isn't plain r²SCAN's, whose self-interaction tends to spread a carrier. The trapped hole's energy is taken from its orbital, as calculated in the same structure without that carrier.", "At a charge of −1, it has 2 W at 1.72 to 2.06 Å, where O had 2 W at 1.72 to 2.24 Å. At a charge of 0, with one unpaired electron and 69% of the atoms' spin on one N, it has 1 W at 1.79 Å, where O had 1 W at 1.72 Å. At a charge of +1, with two unpaired electrons and 78% of the atoms' spin on one N, it has 2 W at 2.03 to 2.32 Å, where O had 2 W at 1.72 to 2.24 Å. At a charge of +2, with three unpaired electrons and 91% of the atoms' spin on one N, it has 2 W at 2.48 Å and 11 F at 2.62 to 2.96 Å, where O had 2 W at 1.72 to 2.24 Å and 11 F at 2.64 to 2.98 Å, and 2 W atoms have moved 0.7 to 0.8 Å off their sites. At a charge of +3, it has 2 F at 1.34 to 1.56 Å, where O had 1 W at 1.72 Å (of which 1 W is now 3.18 Å away), and lies 0.8 Å off the site, and one W atom has moved 1.1 Å off its site.", "At a charge of +2, DD-RSH-CAM leaves a force of 3.4 eV/Å, net of any in the perfect cell, on an atom, so that state might gain up to some tenths of an eV by relaxing. With self-interaction taken out, the study in r²SCAN traps a hole 3.73 eV from the valence-band top, at a charge of 0. Methods can differ by half an eV or more on such a carrier, even on one structure.", "At a charge of +3 and +2 at least one starting structure didn't settle, or rearranged the whole cell, and is left out.", "No charge more positive than +3 was calculated, though it may reach one, so a level may be missing. Each charge's spin was chosen at a k-point that splits degenerate levels, and in PBEsol unless another came close there, so a higher one may be the true one. Only the nearest neighbours are listed, so longer bonds may be left out.", "The charge +1 is stable by only 0.05 eV, which is within this method's error, so it may not be stable at all."]}, "run_times": {"this_property": ["Our DFT code, r²SCAN DFPT permittivity and Born charges with their ground state (6 atoms, 108 k-points, further k-points of its own for the field's response): 20 s on 4 vCPUs (AMD EPYC).", "Our DFT code, RPA@r²SCAN dielectric matrix at one q-point with its ground state (6 atoms, 2×2×2 k-mesh, 708 empty bands, 150 eV screening cutoff): 11 s on 4 vCPUs (Intel Xeon).", "Our DFT code, DD-RSH-CAM single point (6 atoms, 81 k-points): 14 s on 16 vCPUs (AMD EPYC).", "Our DFT code, DD-RSH-CAM's screened stand-in single point with band energies (6 atoms, 81 k-points, bands at 5 k-points): 22 s on 16 vCPUs (Intel Xeon).", "Our DFT code, r²SCAN single point, 2 runs (6 atoms): 5 s (108 k-points) and 9 s (500 k-points) on 4 vCPUs (AMD EPYC).", "Our DFT code, r²SCAN single point with band energies, 3 runs (6 atoms, 108 k-points): from 6 s (bands at 59 k-points) to 10 s (bands at 113 k-points) on 4 vCPUs (AMD EPYC), summing to 22 s.", "Our DFT code, HSE06 single point with band energies (6 atoms, 81 k-points, bands at 5 k-points): 18 s on 16 vCPUs (AMD EPYC).", "Our DFT code, r²SCAN single point with band energies (6 atoms, 360 k-points, bands at 4 k-points): 7 s on 4 vCPUs (AMD EPYC).", "Our DFT code, r²SCAN DFPT Γ-point phonons, permittivity and Born charges with their ground state (6 atoms, 108 k-points, further k-points of its own for the field's response): 46 s on 4 vCPUs (Intel Xeon Platinum 8223CL).", "pydefect, finite-size charge corrections, 28 runs: 2 to 4 s each on 4 vCPUs, summing to 67 s.", "Its runs, timed or not, include those on the perfect crystal, and the semilocal search for the defect's structures."]}}